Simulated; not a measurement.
{"material": "amorphous Al₆₂La₃₈ oxide", "nominal_atomic_percent": {"Al": 24.8, "La": 15.2, "O": 60.0}, "how_its_cells_were_made": "The learned potential PET-MAD-S 1.6 cooled 6 melts of about 100 atoms (starting temperature 3300 to 3800 K) at 74 to 84 K/ps, with its pressure corrected to DFT's, to 45% of their starting temperature, and then to 300 K in a few ps. VASP, in r²SCAN+rVV10 without spin, then relaxed each glass's atoms and volume at 0 K. Springs kept the hot anions from pairing. So fast a quench leaves more disorder than a real glass has, and the composition may really crystallise or unmix.", "cell": "Number 3 of 6. One cell's values scatter about the glass's.", "atoms_in_the_cell": {"Al": 25, "La": 15, "O": 60}, "structure": {"method": "A learned potential's quench, last relaxed in r²SCAN+rVV10 by our DFT code.", "cubic_cell_side_angstrom": 11.081, "positions_angstrom": {"Al": [[7.69, 4.4, 6.48], [8.65, 3.31, 10.43], [10.09, 8.3, 3.84], [7.37, 8.88, 5.49], [10.33, 3.6, 7.61], [1.16, 1.59, 5.65], [5.04, 9.69, 4.63], [7.28, 3.46, 4.2], [0.36, 10.93, 3.33], [2.82, 8.78, 2.76], [7.36, 6.8, 8.27], [1.44, 8.81, 8.89], [3.38, 9.27, 10.98], [2.59, 0.19, 8.01], [5.12, 4.82, 8.35], [2.66, 4.0, 4.41], [0.04, 2.64, 1.54], [9.16, 6.36, 10.44], [0.77, 5.84, 9.36], [7.27, 7.58, 2.71], [3.67, 6.46, 9.54], [1.49, 0.29, 10.97], [5.54, 9.83, 1.63], [6.12, 1.08, 3.33], [7.24, 8.87, 10.78]], "La": [[2.06, 7.13, 5.91], [9.06, 0.76, 5.51], [9.81, 0.42, 9.23], [5.98, 4.34, 0.88], [4.98, 9.01, 7.76], [9.84, 8.37, 7.21], [3.31, 1.65, 2.22], [1.86, 5.9, 1.83], [8.76, 0.57, 1.55], [5.0, 6.11, 4.32], [5.55, 0.95, 10.33], [10.9, 8.65, 0.71], [10.16, 5.14, 4.04], [4.73, 2.03, 6.26], [2.57, 3.13, 9.73]], "O": [[6.41, 8.3, 4.14], [0.33, 4.21, 2.19], [4.07, 4.14, 5.49], [4.61, 3.16, 8.38], [10.8, 1.34, 2.68], [8.84, 3.34, 3.53], [1.57, 0.93, 9.28], [4.27, 2.72, 0.3], [4.47, 9.43, 2.92], [9.41, 4.63, 6.51], [10.9, 6.32, 10.74], [3.42, 4.4, 2.84], [10.84, 11.0, 0.29], [0.56, 4.3, 8.58], [5.22, 9.52, 11.01], [6.59, 7.92, 9.38], [2.11, 2.33, 4.33], [5.97, 2.83, 3.22], [9.19, 2.9, 8.79], [2.5, 1.38, 6.76], [8.92, 10.66, 7.41], [8.99, 9.27, 5.07], [7.05, 8.95, 1.59], [4.8, 0.48, 4.32], [2.85, 8.12, 1.13], [10.17, 9.8, 2.8], [0.33, 0.16, 5.05], [1.07, 7.17, 8.25], [1.4, 5.12, 4.86], [3.43, 8.17, 9.52], [8.71, 7.9, 0.05], [8.23, 4.96, 10.88], [10.81, 9.36, 8.98], [7.08, 5.06, 4.94], [8.82, 7.14, 3.32], [3.25, 0.02, 0.4], [1.69, 9.59, 10.46], [9.02, 6.58, 8.7], [4.13, 8.53, 5.65], [2.32, 5.55, 10.23], [10.89, 2.29, 6.55], [7.33, 7.74, 6.81], [2.23, 9.63, 7.57], [7.71, 0.55, 3.64], [4.04, 6.14, 7.81], [7.17, 2.49, 10.92], [5.79, 0.49, 1.71], [9.79, 2.49, 0.39], [6.23, 10.14, 5.95], [4.34, 0.19, 8.35], [1.51, 2.04, 0.66], [0.23, 7.38, 2.63], [7.21, 2.73, 5.92], [2.89, 7.26, 3.66], [1.88, 10.26, 2.81], [6.76, 5.15, 7.8], [6.2, 6.22, 2.33], [7.78, 10.59, 10.51], [5.0, 5.4, 10.06], [11.01, 7.65, 5.28]]}}, "density": {"method": "The volume that VASP's r²SCAN+rVV10 gave after the learned potential's quench.", "known_error": "It was 4% from the measured density (root mean square) in 45 oxide glasses and dense films.", "g_per_cm3": 4.54}, "thermal_conductivity": {"method": "Calculated by the harmonic theory of Allen and Feldman, in r²SCAN+rVV10 without spin, by our plane-wave PAW DFT code. That relaxed the cell's atoms again at its volume, to 0.003 eV/Å, and found its force constants by perturbation theory, at 500 eV and Γ. They were interpolated to 4×4×4 wavevectors, with the long-ranged forces of the Born charges. A mode's diffusivity sums its couplings to the others by the heat flux, and we gave that sum's delta function a Gaussian's standard deviation of 1.2 meV, which is four spacings of the lower half of the modes. The modes have Bose–Einstein statistics, and the structure is frozen at every temperature. Anharmonicity, the long free paths of sound waves, any electrons' heat and a film's interfaces are left out.", "known_error": "It usually reads low, and it failed its check on films. For about 55 bulk oxide glasses at room temperature, it gave a median 0.8 of the measured value, and 0.65 to 1.1 for eight in ten. About a quarter of those were measured as diffusivities, which we multiplied by our own heat capacities. For 19 oxide and nitride films the median was 0.8 too, but that range was 0.5 to 1.6, and it predicted the changes between one laboratory's films no better than assuming none. In–Zn and In–Ga–Zn oxides read 0.45 to 0.75, and no oxide of Hf or Zr could be checked. Other temperatures are nearly unchecked, and the cold values can be much lower still, as Si₃N₄'s was at 100 K.", "cautions": ["Some of these results are doubtful; see the notes after them."], "at_300_k_w_per_m_k": 0.851, "along_x_y_and_z_at_300_k_w_per_m_k": [0.869, 0.858, 0.825], "by_temperature_w_per_m_k": {"100 K": 0.394, "150 K": 0.564, "200 K": 0.691, "250 K": 0.784, "300 K": 0.851, "400 K": 0.937, "500 K": 0.986, "600 K": 1.02}, "notes_on_the_results": {"cautions": ["In this cell, some interpolated modes away from Γ are imaginary, and are left out."]}}, "dielectric_response": {"method": "Perturbation theory in r²SCAN+rVV10 by our DFT code, on a shifted 2×2×2 mesh, with the ions' part from the harmonic modes at Γ. One soft mode can dominate that part in a cell.", "known_error": "These weren't themselves checked against measurements. In 356 oxide cells both constants were a median 2% above those of a method in VASP, whose static constant erred by about 25% against measured oxides. That one was 1.6 to 1.8 times too high for five of nine films with much La or Zr, and only 0.4 to 0.6 of the four highest measured constants, those of Nb₂O₅, SrTa₂O₆, LaLuO₃ and a bismuth borate.", "electronic_dielectric_constant": 3.34, "static_dielectric_constant": 15.5, "mean_born_charges_e": {"Al": 2.66, "La": 3.95, "O": -2.1}}, "run_times": ["r²SCAN+rVV10 relaxation, perturbation theory with a field and Allen–Feldman sums in our DFT code (100 atoms): 514 s on 16 vCPUs (AMD EPYC)."]}